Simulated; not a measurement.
{"formula": "KMg6(P3O10)(P2O7)2", "space_group": "P2_1/m", "property": "electric field gradients and quadrupole couplings", "method": {"name": "r²SCAN", "program": "dft", "known_error": "In our tests on 74 crystals, 83 quadrupole couplings of various elements lay typically 10% from the measured ones, and within 25% four times in five, though small ones can be far off."}, "notes": ["The gradients are for atoms at rest. Vzz is the tensor's principal value of largest size. A coupling is the size of eQVzz/h, for the isotope's tabulated quadrupole moment Q (Stone, IAEA, INDC(NDS)-0833, 2021). A site's number counts its element's sites in the structure's order.", "The remaining notes are on the crystal's structure and ground state.", "The gap in r²SCAN is typically 20 to 30% too narrow, by our tests."], "values": {"sites": {"K": {"Vzz_1e21_V_per_m2": -1.62, "asymmetry": 0.2, "isotope": "39K", "quadrupole_coupling_size_MHz": 2.35, "highest_NQR_line_MHz": 1.19}, "Mg1": {"Vzz_1e21_V_per_m2": 2.35, "asymmetry": 0.29, "Vzz_axis": "at 87° to its shortest bond (to O)", "isotope": "25Mg", "quadrupole_coupling_size_MHz": 11.3, "highest_NQR_line_MHz": 3.34}, "Mg2": {"Vzz_1e21_V_per_m2": 1.29, "asymmetry": 0.28, "Vzz_axis": "at 62° to its shortest bond (to O)", "isotope": "25Mg", "quadrupole_coupling_size_MHz": 6.19, "highest_NQR_line_MHz": 1.83}, "Mg3": {"Vzz_1e21_V_per_m2": -1.14, "asymmetry": 0.56, "Vzz_axis": "towards a neighbouring O", "isotope": "25Mg", "quadrupole_coupling_size_MHz": 5.46, "highest_NQR_line_MHz": 1.55}, "P1": {"Vzz_1e21_V_per_m2": -5.7, "asymmetry": 0.68}, "P2": {"Vzz_1e21_V_per_m2": 5.81, "asymmetry": 0.29}, "P3": {"Vzz_1e21_V_per_m2": 6.1, "asymmetry": 0.12}, "P4": {"Vzz_1e21_V_per_m2": 8.21, "asymmetry": 0.15}, "O1": {"Vzz_1e21_V_per_m2": 8.35, "asymmetry": 0.27, "isotope": "17O", "quadrupole_coupling_size_MHz": 5.17, "highest_NQR_line_MHz": 1.53}, "O2": {"Vzz_1e21_V_per_m2": 8.81, "asymmetry": 0.17, "isotope": "17O", "quadrupole_coupling_size_MHz": 5.45, "highest_NQR_line_MHz": 1.63}, "O3": {"Vzz_1e21_V_per_m2": 8.83, "asymmetry": 0.32, "isotope": "17O", "quadrupole_coupling_size_MHz": 5.46, "highest_NQR_line_MHz": 1.61}, "O4": {"Vzz_1e21_V_per_m2": 13.1, "asymmetry": 0.38, "isotope": "17O", "quadrupole_coupling_size_MHz": 8.1, "highest_NQR_line_MHz": 2.37}, "O5": {"Vzz_1e21_V_per_m2": 13.9, "asymmetry": 0.32, "isotope": "17O", "quadrupole_coupling_size_MHz": 8.61, "highest_NQR_line_MHz": 2.53}, "O6": {"Vzz_1e21_V_per_m2": 9.0, "asymmetry": 0.41, "isotope": "17O", "quadrupole_coupling_size_MHz": 5.57, "highest_NQR_line_MHz": 1.62}, "O7": {"Vzz_1e21_V_per_m2": 9.1, "asymmetry": 0.35, "isotope": "17O", "quadrupole_coupling_size_MHz": 5.63, "highest_NQR_line_MHz": 1.65}, "O8": {"Vzz_1e21_V_per_m2": 9.09, "asymmetry": 0.42, "isotope": "17O", "quadrupole_coupling_size_MHz": 5.63, "highest_NQR_line_MHz": 1.63}, "O9": {"Vzz_1e21_V_per_m2": 8.79, "asymmetry": 0.1, "isotope": "17O", "quadrupole_coupling_size_MHz": 5.44, "highest_NQR_line_MHz": 1.63}, "O10": {"Vzz_1e21_V_per_m2": 8.97, "asymmetry": 0.51, "isotope": "17O", "quadrupole_coupling_size_MHz": 5.56, "highest_NQR_line_MHz": 1.59}, "O11": {"Vzz_1e21_V_per_m2": 9.48, "asymmetry": 0.32, "isotope": "17O", "quadrupole_coupling_size_MHz": 5.87, "highest_NQR_line_MHz": 1.73}, "O12": {"Vzz_1e21_V_per_m2": 9.38, "asymmetry": 0.26, "isotope": "17O", "quadrupole_coupling_size_MHz": 5.8, "highest_NQR_line_MHz": 1.72}, "O13": {"Vzz_1e21_V_per_m2": 8.82, "asymmetry": 0.33, "isotope": "17O", "quadrupole_coupling_size_MHz": 5.46, "highest_NQR_line_MHz": 1.61}}}, "structure": {"cell": {"a": 5.273, "b": 26.399, "c": 6.376, "beta": 107.36}, "sites": [["K", "2e", 0.2442, 0.25, 0.1244], ["Mg", "4f", 0.2881, 0.5503, 0.8106], ["Mg", "4f", 0.3089, 0.0963, 0.4062], ["Mg", "4f", 0.361, 0.6832, 0.2353], ["P", "2e", 0.0626, 0.25, 0.5901], ["P", "4f", 0.2019, 0.1093, 0.8706], ["P", "4f", 0.1986, 0.5251, 0.2969], ["P", "4f", 0.2315, 0.6675, 0.7028], ["O", "2e", 0.3539, 0.25, 0.7133], ["O", "2e", 0.864, 0.25, 0.7183], ["O", "4f", 0.0081, 0.6477, 0.1332], ["O", "4f", 0.0186, 0.2032, 0.4318], ["O", "4f", 0.073, 0.0566, 0.7707], ["O", "4f", 0.086, 0.6183, 0.709], ["O", "4f", 0.0962, 0.0276, 0.3261], ["O", "4f", 0.3312, 0.5274, 0.1175], ["O", "4f", 0.3461, 0.6935, 0.9198], ["O", "4f", 0.3698, 0.124, 0.7211], ["O", "4f", 0.3677, 0.5481, 0.5134], ["O", "4f", 0.3744, 0.0954, 0.1019], ["O", "4f", 0.4231, 0.6662, 0.5652]], "relaxed_in": "r²SCAN", "starting_structure": "a calculated one from the Materials Project"}, "ground_state": {"method": "r²SCAN", "program": "dft", "energy_above_hull_meV_per_atom": 0, "magnetic_order": "none"}, "run_times": {"this_property": ["r²SCAN single point with electric field gradients (76 atoms, 48 k-points): 68 s on 16 vCPUs (Intel Xeon)."]}}